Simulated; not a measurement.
{"formula": "Au5Sn6", "space_group": "C2/m", "property": "Bader charges", "method": {"name": "r²SCAN, with Bader's analysis of the density", "program": "our DFT code", "known_error": "In our tests on over 100 crystals, our DFT code's and VASP's mean charges of an element differed by 0.01 e in the median, and by about 0.3 e at most, in perchlorates, where our DFT code's match a calculation with all the electrons."}, "notes": ["Sites are numbered by element in the order of the structure's list, and are given only where an element's atoms differ by 0.05 e or more.", "A Bader charge is not an oxidation state: in a salt it's usually smaller, and in an alloy it also counts how the atoms share the space.", "Our own script averages the atoms' charges, and gives any maximum of the density on a bond between two like atoms of a non-metal or metalloid to those atoms.", "Electrons between the atoms, as in an electride, count as an atom's unless the density has a maximum there.", "The values leave out spin–orbit coupling."], "values": {"mean_charges_e": {"Au": -0.82, "Sn": 0.69}, "charges_of_unlike_sites_e": {"Au1": -0.88, "Au2": -0.8, "Au3": -0.81}, "mean_basin_volumes_Å3": {"Au": 25.9, "Sn": 24.3}}, "structure": {"cell": {"a": 6.665, "b": 11.567, "c": 7.487, "beta": 107.37}, "sites": [["Au", "2a", 0, 0, 0], ["Au", "4g", 0, 0.3694, 0], ["Au", "4h", 0, 0.185, 0.5], ["Sn", "4i", 0.2006, 0, 0.7237], ["Sn", "8j", 0.2155, 0.1855, 0.2183]], "relaxed_in": "r²SCAN", "starting_structure": "a calculated one from the Alexandria database"}, "ground_state": {"method": "r²SCAN", "program": "our DFT code", "energy_above_hull_meV_per_atom": 76, "magnetic_order": "none"}, "run_times": {"this_property": ["Our DFT code, r²SCAN single point with Bader charges (11 atoms, 360 k-points): 52 s on 16 vCPUs (AMD EPYC)."]}}